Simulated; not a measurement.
{"formula": "Ba2Ge5Si3O18", "space_group": "P-6", "property": "orbital make-up of the electronic states", "method": {"name": "r²SCAN, with Löwdin's projections of the states", "program": "our DFT code", "known_error": "In our tests on 61 crystals, our DFT code and VASP agreed within 0.05 eV on a centre and 1 point on a share nine times in ten, but another choice of orbitals often changes a share by 10 to 60% of itself, and typically moves a centre by 0.1 eV, or by 0.3 for an early metal's d and 0.7 for a metal's p."}, "notes": ["Our DFT code projects the states on free atoms' orbitals, made orthogonal by Löwdin's method, and our own script averages over energy, so counts and shares are approximate.", "A shell's centre is the mean energy of the middle 80% of its filled states, over all its element's atoms, and its marks are the means around their 10% and 90% points. Its count includes its share of the bonds, so a formally empty shell has one too.", "What a shell has below the lowest energy that is counted, as in the 2s bands of N, O and F, is left out, so its count can be short.", "Energies are from the valence-band top, and states are counted down to −12 eV, or −17 for Ba 5p and Ge 4s. A shell may have gaps between its marks, so its centre is a mean and needn't be a level. Weight in a distant band can pull a mark far out, and the centre too.", "The shares of the highest filled and the lowest empty state are means over any states that are degenerate with them. Those within 0.3 eV can differ, since a flatter band nearby can outweigh that state.", "The empty d shell of Ba is projected on for the shares, and not for the counts.", "The d shell of Ba is wide enough to take in part of the neighbours' states, so its weight in the filled states can be too high.", "These states are calculated without spin–orbit coupling, which would split Ba 5p.", "The remaining notes are on the crystal's structure and ground state.", "The gap in r²SCAN is typically 20 to 30% too narrow, by our tests."], "caution": "Some of these results are doubtful; see the notes after them.", "values": {"filled_shells": {"Ba 5p": {"electrons_per_atom": 5.9, "centre_eV": -10.37, "lower_mark_eV": -10.5, "upper_mark_eV": -9.7}, "Ge 4s": {"electrons_per_atom": 0.5, "centre_eV": -7.75, "lower_mark_eV": -9.3, "upper_mark_eV": -4.8}, "Ge 4p": {"electrons_per_atom": 1.0, "centre_eV": -4.53, "lower_mark_eV": -6.8, "upper_mark_eV": -2.4}, "Si 3p": {"electrons_per_atom": 0.9, "centre_eV": -4.58, "lower_mark_eV": -7.1, "upper_mark_eV": -2.0}, "O 2p": {"electrons_per_atom": 5.1, "centre_eV": -2.63, "lower_mark_eV": -6.5, "upper_mark_eV": -0.6}}, "shares_within_0.3_eV_of_the_valence_band_top_percent": {"O 2p": 98, "Ba 5d": 1, "the rest": 1}, "shares_within_0.3_eV_of_the_conduction_band_bottom_percent": {"Ge 4s": 28, "O 2p": 14, "Ba 5d": 4, "Ge 4p": 2, "the rest": 52}, "shares_of_the_highest_filled_state_percent": {"O 2p": 99, "the rest": 1}, "shares_of_the_lowest_empty_state_percent": {"Ge 4s": 27, "O 2p": 11, "Ba 5d": 4, "Ge 4p": 1, "the rest": 57}}, "structure": {"cell": {"a": 6.692, "c": 9.763}, "sites": [["Ba", "2g", 0, 0, 0.2532], ["Ge", "2h", "1/3", "2/3", 0.2579], ["Ge", "3j", 0.4496, 0.0247, 0], ["Si", "3k", 0.457, 0.4153, 0.5], ["O", "3j", 0.3845, 0.2518, 0], ["O", "3k", 0.4105, 0.1481, 0.5], ["O", "6l", 0.0987, 0.6666, 0.3628], ["O", "6l", 0.1152, 0.4237, 0.1487]], "relaxed_in": "r²SCAN", "starting_structure": "a calculated one from the Materials Project"}, "ground_state": {"method": "r²SCAN", "program": "our DFT code", "energy_above_hull_meV_per_atom": 12, "magnetic_order": "none"}, "notes_on_the_results": {"notes": ["The highest energy at which Ba 5p holds most of the states is −10.25 eV, and the next band begins 0.65 eV above that.", "The rest of the states lies in shells that aren't named, such as most elements' outer s, or in no orbital, as between the atoms. At the conduction-band bottom it is so large that the named shells are a poor description. Most metals' empty p shells aren't projected on, so their neighbours' counts and shares take in part of that weight."]}, "run_times": {"this_property": ["Our DFT code, r²SCAN single point with density of states, 2 runs (28 atoms, 75 k-points, 600-point k-mesh for the density of states): 49 to 55 s each on 16 vCPUs (AMD EPYC).", "Of these, the runs added for the analysis of the shells (methods run: r²SCAN) used 13 vCPU-minutes.", "Of these, the runs added for the analysis of the band edges (methods run: r²SCAN) used 15 vCPU-minutes.", "A calculation may also rest on runs that weren't added for it."]}}